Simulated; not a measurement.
{"formula": "Sr2CrO4", "space_group": "P2_1/m", "property": "relaxed structure and formation energy", "method": {"name": "r²SCAN+U (U = 1 eV on Cr)", "program": "dft", "known_error": "On oxides and halides with a U in our tests, it missed measured formation enthalpies by 0.03 eV per atom and volumes by 1% on average. Its competing phases and elements may have used any of our builds. Put on one zero, their energies agreed within 0.13 meV per atom in nine of ten, but about one magnetic run in fifty ended in another state."}, "notes": ["A learned potential took the relaxation's first steps, and DFT finished it. No distortion of lower symmetry was looked for, except any that an order of spins or orbitals brings, so the crystal may be unstable against one.", "The hull is built from a list of measured and predicted phases of these elements, in the same method. Most of those were relaxed by a learned potential and then loosely by DFT, which in a few left the potential's cell as it was.", "The energies of the metals with a U, and of O₂, F₂ and Cl₂, each have a shift that is fitted to measured formation enthalpies.", "A label such as Sr1 counts that element's sites, in the structure's order.", "The formation energy is relative to fcc Sr (ferromagnetic in r²SCAN, unlike the real metal; the moments lower that metal by about 8 meV per Sr atom), Cr's fitted energy and O₂'s fitted energy.", "In our tests on oxides, the gap in r²SCAN with a U missed measured ones by 0.5 eV on average, and was about as often too wide as too narrow.", "r²SCAN+U can choose the wrong magnetic order, or give one to a crystal that really has none."], "caution": "Some of these results are doubtful; see the notes after them.", "values": {"formation_energy_eV_per_atom": -2.714, "energy_above_hull_meV_per_atom": 86, "band_gap_eV": 1.88, "gap_is_direct": false, "least_direct_gap_eV": 1.91, "density_g_per_cm3": 4.56, "volume_Å3_per_atom": 15.15, "magnetic_order": "antiferromagnetic", "kind_of_order_is_decided_in_this_method": false, "net_moment_μB_per_formula_unit": 0.0, "dimensions_of_bonding": 3, "is_polar": false, "nearest_neighbours_Å": {"Cr–O": 1.74, "Sr–O": 2.47}, "neighbours": {"Sr1": "8 O (4 at 2.48 to 2.51 and 4 at 2.86 to 3.04 Å)", "Sr2": "9 O at 2.47 to 2.97 Å", "Cr": "4 O (1 at 1.74, 2 at 1.76 and 1 at 1.81 Å) [CrO₄ tetrahedron, angles 102 to 120°]", "O1": "1 Cr at 1.81 Å and 5 Sr at 2.48 to 2.97 Å", "O2": "1 Cr at 1.74 Å and 4 Sr (1 at 2.47, 1 at 2.49 and 2 at 3.04 Å)", "O3": "1 Cr at 1.76 Å and 4 Sr at 2.51 to 2.86 Å"}, "shortest_distances_of_other_pairs_Å": {"Sr–Cr": 3.08, "Sr–Sr": 3.37}, "lowest_mixture_of_other_formulas": [{"formula": "Sr9Cr5O18", "space_group": "Cmc2_1", "share_of_atoms": 0.653, "formation_energy_eV_per_atom": -2.804, "structure_is_from": "the Materials Project"}, {"formula": "Sr3Cr2O8", "space_group": "C2", "share_of_atoms": 0.265, "formation_energy_eV_per_atom": -2.668, "structure_is_from": "the Materials Project"}, {"formula": "SrO", "space_group": "Fm-3m", "share_of_atoms": 0.082, "formation_energy_eV_per_atom": -3.05, "structure_is_from": "the Materials Project"}], "energy_above_that_mixture_meV_per_atom": 73}, "measured": ["Measured on Sr2CrO4 (I4/mmm): band gap 0.3 eV (film, in-plane optical conductivity).", "Measured on Sr2CrO4 (Pna21): volume 14.80 Å³/atom (diffraction)."], "structure": {"cell": {"a": 5.366, "b": 5.804, "c": 7.083, "beta": 105.97}, "sites": [["Sr", "2e", 0.1122, 0.25, 0.1123], ["Sr", "2e", 0.8003, 0.25, 0.5047], ["Cr", "2e", 0.3774, 0.25, 0.738], ["O", "2e", 0.31, 0.25, 0.4726], ["O", "2e", 0.7141, 0.25, 0.8301], ["O", "4f", 0.1942, 0.0135, 0.7806]], "relaxed_in": "r²SCAN+U (U = 1 eV on Cr)", "before_relaxation": {"source": "a calculated one from the Alexandria database", "space_group": "P2_1/m", "cell": {"a": 5.531, "b": 6.043, "c": 7.017, "beta": 105.32}, "sites": [["Sr", "2e", 0.0909, 0.25, 0.1075], ["Sr", "2e", 0.7957, 0.25, 0.5065], ["Cr", "2e", 0.3651, 0.25, 0.73], ["O", "2e", 0.3191, 0.25, 0.4624], ["O", "2e", 0.6927, 0.25, 0.8341], ["O", "4f", 0.1722, 0.0212, 0.77]]}}, "notes_on_the_results": {"notes": ["The lowest orders that were compared lie within 1 meV per magnetic atom of each other, so in this method the crystal would order only below about 10 K, if at all, unless other pairs of spins couple more strongly.", "Through its 8 O, Sr1 shares faces with 6 Sr, an edge with 1 Cr, and corners with 5 Sr and 6 Cr. Through its 9 O, Sr2 shares faces with 6 Sr and 1 Cr, edges with 2 Sr and 3 Cr, and corners with 7 Sr. Through its 4 O, Cr shares a face with 1 Sr, edges with 4 Sr, and corners with 6 Sr.", "The crystal lies 86 meV per atom above another structure of this formula, a measured one (COD 1539958) in space group Pna2_1. That structure has a formation energy of −2.801 eV per atom and 14.7 Å³ per atom, and is listed with 56 atoms in its primitive cell. On its own mesh of k-points, that structure's gap is 2.0 eV in r²SCAN+U (a full calculation may find another magnetic order, and a gap that differs by about 1 eV).", "The magnetic order is undecided, since the lowest states are too close to rank with confidence.", "The gap depends on the order: in r²SCAN+U and on the same k-points, another state, with a net moment of 2.0 μB per formula unit, has a gap that is 0.18 eV narrower.", "Occupations of the d shells' natural orbitals, out of 1 for each spin, with U = 1 eV on Cr: Cr, majority 0.97 × 2, 0.39, 0.38, 0.34 and minority 0.32, 0.31, 0.29, 0.21, 0.19.", "The electrons with a U may settle in several states, and this is the lowest that a search found in this cell.", "The band gap is indirect, from the zone-boundary point k = (0.5, 0.5, 0) to the zone-boundary point k = (0.5, 0, 0). The least direct gap lies at a point near k = (0.49, 0.5, −0.23). Here k is in the reciprocal axes of the conventional cell."]}, "run_times": {"relaxation_and_ground_state": ["The learned potential PET-OMat, first guess at the structure, which DFT may not use (14 atoms): 9 s on 4 vCPUs (AMD EPYC).", "r²SCAN+U single point, 19 runs: from 6 s (14 atoms, 30 k-points, light settings) to 37 s (28 atoms, 16 k-points, spin-polarised, light settings) on 4 vCPUs (Intel Xeon), summing to 7.0 min.", "r²SCAN+U single point, 7 runs (spin-polarised): from 8 s (28 atoms, 15 k-points, light settings) to 33 s (14 atoms, 200 k-points) on 16 vCPUs (Intel Xeon), summing to 2.1 min.", "r²SCAN+U search for the lowest filling of the orbitals, 2 runs (14 atoms, spin-polarised, light settings): 15 s (12 k-points) and 31 s (18 k-points) on 4 vCPUs (Intel Xeon).", "r²SCAN+U relaxation (14 atoms, 48 k-points, spin-polarised, 7 steps): 19 s on 16 vCPUs (Intel Xeon).", "r²SCAN+U single point with band energies, 3 runs (14 atoms, 200 k-points, spin-polarised): from 31 s (bands at 30 k-points) to 47 s (bands at 114 k-points) on 16 vCPUs (Intel Xeon), summing to 2.0 min.", "Together these used 1.7 vCPU-hours."]}}